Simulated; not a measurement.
{"formula": "Cs2AgBiCl6", "space_group": "Fm-3m", "property": "relaxed structure and ground state", "method": {"name": "PBE0", "program": "dft", "in_general": "The crystal is relaxed with density functional theory in a plane-wave PAW code, using PBE0, a hybrid functional with a quarter of exact exchange, with spin. DFT starts from a learned potential's guess (PET-MAD or PET-OMat) where that lies near the starting structure, and from the starting structure too where the guess goes far. A few collinear magnetic orders are tried wherever a moment survives, and the relaxation keeps the starting symmetry unless such an order lowers it. All this is at 0 K, for perfectly ordered crystals, without zero-point energy, spin–orbit coupling, a Hubbard U or long-range dispersion forces. Here r²SCAN relaxes each crystal first and searches its magnetic orders. PBE0 then relaxes it again on a coarser k-mesh, and its energy is corrected to the usual mesh by the change that r²SCAN shows between the two. In HSE06, where we tested it, that leaves an error of about 2 meV per atom in an insulator, and up to 20 in a metal. Where both functionals give a crystal no moments and a gap of over 0.15 eV, and r²SCAN shows that the coarser mesh displaces its structure, that is corrected in the same way.", "caveats": ["Spin–orbit coupling, which is left out, may narrow this gap. In our tests on 266 insulators with bismuth, pooled over methods from PBE and r²SCAN to hybrids and G₀W₀, it took 0.45 eV off the gap in the median, and up to 1.7."]}, "structure": {"cell": {"a": 10.898}, "sites": [["Cs", "8c", 0.25, 0.25, 0.25], ["Ag", "4a", 0, 0, 0], ["Bi", "4b", 0.5, 0.5, 0.5], ["Cl", "24e", 0.252, 0, 0]], "relaxed_in": "PBE0", "starting_structure": "a measured one from the Crystallography Open Database", "before_relaxation": {"space_group": "Fm-3m", "cell": {"a": 10.793}, "sites": [["Cs", "8c", 0.25, 0.25, 0.25], ["Ag", "4a", 0, 0, 0], ["Bi", "4b", 0.5, 0.5, 0.5], ["Cl", "24e", 0.2522, 0, 0]]}}, "values": {"volume_Å3_per_atom": 32.36, "density_g_per_cm3": 4.08, "formation_energy_eV_per_atom": -1.463, "band_gap_eV": 3.58, "least_direct_gap_eV": 4.6, "magnetic_order": "none"}, "measured": ["Measured at an unlisted temperature: a = 10.793 Å (Gao et al., RSC Advances, 2024; COD 7249637). The relaxed volume is 3.0% larger. In the measured cell, the relaxed fractional coordinates put every atom within 0.01 Å of its measured place."], "notes_on_the_results": {"notes": ["Relaxed Cs₂AgBiCl₆: space group Fm-3m, 10 atoms in the primitive cell, 32.36 Å³ per atom, 4.08 g/cm³", "Neighbours: Cs has 12 Cl at 3.85 Å [CsCl₁₂ cuboctahedron]. Ag has 6 Cl at 2.75 Å [AgCl₆ octahedron]. Bi has 6 Cl at 2.70 Å [BiCl₆ octahedron]. Cl has 1 Bi at 2.70 Å, 1 Ag at 2.75 Å (Bi–Cl–Ag 180°) and 4 Cs at 3.85 Å.", "Formation energy: −1.463 eV per atom, from bcc Cs (space group Im-3m), fcc Ag (space group Fm-3m), rhombohedral Bi (space group R-3m) and Cl₂ molecules.", "Magnetism: no moments.", "r²SCAN had relaxed the crystal to 31.65 Å³ per atom.", "Band gap (PBE0): 3.58 eV, indirect, from X to L. The least direct gap is 4.60 eV, at a point near k = (0.75, 0.5, 0.25). Spin–orbit coupling, which is left out, may narrow this gap. In our tests on 266 insulators with bismuth, pooled over methods from PBE and r²SCAN to hybrids and G₀W₀, it took 0.45 eV off the gap in the median, and up to 1.7. On this structure r²SCAN's gap is 2.29 eV, and its least direct gap is 3.24 eV. Here k is in the reciprocal axes of the conventional cell."]}, "run_times": {"this_calculation": ["r²SCAN single point, 4 runs (10 atoms): from 7 s (3×3×3 k-mesh, spin-polarised) to 9 s (5×5×5 k-mesh) on 4 vCPUs (Intel Xeon), summing to 31 s.", "r²SCAN relaxation (10 atoms, 3×3×3 k-mesh, 3 steps): 7 s on 4 vCPUs (Intel Xeon).", "PBE0 relaxation (10 atoms, 16 k-points, 5 steps): 24 s on 16 vCPUs (Intel Xeon).", "r²SCAN single point with band energies, 3 runs (10 atoms, 3×3×3 k-mesh): from 7 s (bands at 14 k-points) to 15 s (bands at 22 k-points) on 4 vCPUs (Intel Xeon), summing to 29 s.", "PBE0 single point with band energies (10 atoms, 3×3×3 k-mesh, bands at 3 k-points): 14 s on 16 vCPUs (AMD EPYC).", "Together these used 15 vCPU-minutes."]}}